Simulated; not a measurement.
{"formula": "TmVO3", "space_group": "Pnma", "property": "relaxed structure and formation energy", "method": {"name": "r²SCAN+U (U = 1 eV on V)", "program": "our DFT code", "known_error": "On oxides and halides with a U in our tests, it missed measured formation enthalpies by 0.03 eV per atom and volumes by 1% on average. Its competing phases and elements may have used any of our builds. Put on one zero, their energies agreed within 0.13 meV per atom in nine of ten, but about one magnetic run in fifty ended in another state."}, "notes": ["A learned potential took the relaxation's first steps, and DFT finished it. No distortion of lower symmetry was looked for, except any that an order of spins or orbitals brings, so the crystal may be unstable against one.", "The hull is built from a list of measured and predicted phases of these elements, in the same method. Most of those were relaxed by a learned potential and then loosely by DFT, which in a few left the potential's cell as it was.", "The energies of the metals with a U, and of O₂, F₂ and Cl₂, each have a shift that is fitted to measured formation enthalpies.", "A label such as O1 counts that element's sites, in the structure's order.", "The formation energy is relative to hcp Tm (taken without spin, though weak 5d moments would lower that metal by about 25 meV per atom in r²SCAN with 4f frozen), V's fitted energy and O₂'s fitted energy.", "Our list of phases has no other structure of this formula, so none was compared.", "Tm is calculated as trivalent, with its 4f electrons held in the core, so their moment and levels are left out. Its PAW file is pslibrary's, regenerated with an added f projector that was set by agreement with VASP.", "Holding 4f in the core leaves false steps in formation energy from one lanthanide to the next. In our tests against measurement, and relative to La₂O₃, the sesquioxides in plain r²SCAN are bound too weakly by 0.4 eV for each Pr, 0.25 for Nd and 0.1 for Sm, and too strongly by up to 0.1 for Tb to Er and 0.2 for Tm. Gd's and Lu's, with 4f in the valence, are 0.15 and 0.2 too weak on that scale. The steps are smaller in alloys. The energy above the hull mostly cancels these steps. A frozen 4f shell overstates the lanthanides' contraction. In our r²SCAN tests against measured cells, insulators' volumes were typically 2% too large with Pr or Nd and 1 to 2% too small with Dy to Tm, against 0.5% too large with Y, La or Lu. Tm's empty 4f level may really lie below the conduction band, and narrow the gap.", "In our tests on oxides, the gap in r²SCAN with a U missed measured ones by 0.5 eV on average, and was about as often too wide as too narrow.", "r²SCAN+U can choose the wrong magnetic order, or give one to a crystal that really has none."], "caution": "Some of these results are doubtful; see the notes after them.", "values": {"formation_energy_eV_per_atom": -3.343, "energy_above_hull_meV_per_atom": 0, "band_gap_eV": 1.43, "gap_is_direct": true, "least_direct_gap_eV": 1.43, "density_g_per_cm3": 8.17, "volume_Å3_per_atom": 10.89, "magnetic_order_without_4f_moments": "antiferromagnetic", "kind_of_order_is_decided_in_this_method": true, "net_moment_without_4f_moments_μB_per_formula_unit": 0.0, "dimensions_of_bonding": 3, "is_polar": false, "nearest_neighbours_Å": {"V–O": 1.98, "Tm–O": 2.2}, "neighbours": {"Tm": "8 O at 2.20 to 2.67 Å [1 more O at 3.19 Å]", "V": "6 O (2 at 1.98, 2 at 2.00 and 2 at 2.05 Å) [VO₆ octahedron]", "O1": "2 V at 2.00 Å (139° apart) and 2 Tm at 2.20 and 2.26 Å", "O2": "2 V at 1.98 and 2.05 Å and 3 Tm (1 at 2.23, 1 at 2.43 and 1 at 2.67 Å)"}, "shortest_distances_of_other_pairs_Å": {"Tm–V": 3.02, "Tm–Tm": 3.64, "V–V": 3.74}, "lowest_mixture_of_other_formulas": [{"formula": "Tm2O3", "space_group": "Ia-3", "share_of_atoms": 0.5, "formation_energy_eV_per_atom": -4.104, "structure_is_from": "the Materials Project"}, {"formula": "V2O3", "space_group": "C2/c", "share_of_atoms": 0.5, "formation_energy_eV_per_atom": -2.517, "structure_is_from": "the Materials Project"}], "energy_above_that_mixture_meV_per_atom": -33}, "structure": {"cell": {"a": 5.566, "b": 7.488, "c": 5.223}, "sites": [["Tm", "4c", 0.0742, 0.25, 0.4745], ["V", "4a", 0, 0, 0], ["O", "4c", 0.4556, 0.25, 0.6237], ["O", "8d", 0.1991, 0.5622, 0.6826]], "relaxed_in": "r²SCAN+U (U = 1 eV on V)", "before_relaxation": {"source": "a calculated one from the Materials Project", "space_group": "Pnma", "cell": {"a": 5.628, "b": 7.487, "c": 5.191}, "sites": [["Tm", "4c", 0.0733, 0.25, 0.4784], ["V", "4a", 0, 0, 0], ["O", "4c", 0.4499, 0.25, 0.6241], ["O", "8d", 0.1879, 0.5611, 0.6911]]}}, "notes_on_the_results": {"notes": ["Through its 8 O, Tm shares faces with 2 V, edges with 4 Tm and 4 V, and corners with 6 Tm and 2 V. Through its 6 O, V shares faces with 2 Tm, edges with 4 Tm, and corners with 2 Tm and 6 V (V–O–V 139 to 142°).", "The relaxed crystal is itself among the listed phases, one from the Materials Project, and the Materials Project or the COD lists a sample in its space group.", "Occupations of the d shells' natural orbitals, out of 1 for each spin, with U = 1 eV on V: V, majority 0.98, 0.97, 0.27, 0.22, 0.13 and minority 0.23, 0.21, 0.11, 0.09, 0.08.", "The electrons with a U may settle in several states, and this is the lowest that a search found in this cell.", "The band gap is direct, at the zone-boundary point k = (0.5, 0, 0.5). The valence bands are as high at a point near k = (0.41, 0.06, 0.38), to within 0.01 eV. Here k is in the reciprocal axes of the conventional cell."]}, "run_times": {"relaxation_and_ground_state": ["The learned potential PET-OMat, first guess at the structure, which DFT may not use (20 atoms): 8 s on 4 vCPUs (AMD EPYC).", "Our DFT code, r²SCAN+U single point, 12 runs (20 atoms): from 8 s (24 k-points, spin-polarised, light settings) to 98 s (200 k-points, spin-polarised) on 4 vCPUs, summing to 8.0 min.", "Our DFT code, r²SCAN+U single point, 17 runs (spin-polarised, light settings): from 13 s (20 atoms, 96 k-points) to 74 s (40 atoms, 50 k-points) on 16 vCPUs, summing to 12 min.", "Our DFT code, r²SCAN+U search for the lowest filling of the orbitals, 2 runs (20 atoms, 18 k-points, spin-polarised, light settings): 17 s to 7.7 min each on 4 vCPUs (Intel Xeon 6975P-C).", "Our DFT code, r²SCAN+U relaxation (20 atoms, 90 k-points, spin-polarised, 11 steps): 7 s on one H100 GPU.", "Our DFT code, r²SCAN+U relaxation (20 atoms, 54 k-points, spin-polarised, 5 steps): 19 s on 16 vCPUs (AMD EPYC).", "Our DFT code, r²SCAN+U single point with band energies, 2 runs (20 atoms, 200 k-points, spin-polarised): 15 s (bands at 15 k-points) and 30 s (bands at 101 k-points) on 16 vCPUs (AMD EPYC).", "Our DFT code, r²SCAN+U single point with band energies (20 atoms, 200 k-points, bands at 52 k-points, spin-polarised): 4 s on one H100 GPU.", "Together these used 4.6 vCPU-hours and 11 s of an H100."]}}